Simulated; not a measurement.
{"formula": "SrCa3Si2", "space_group": "Pmc2_1", "property": "effective masses", "method": {"name": "r²SCAN without spin–orbit coupling or phonons, as the bare bands' conductivity masses, averaged over each edge's carriers at 300 K", "program": "The DFT code and BoltzTraP2 26.3.1", "known_error": "In our tests against HSE06 with spin–orbit coupling, r²SCAN's mean masses were 8% off for the electrons of 12 semiconductors and 13% off for the holes of nine, which were mostly too light."}, "notes": ["A carrier's mass is the harmonic mean over directions.", "The distance to the next band is the least at one k-point, among the states within 0.1 eV of the edge."], "values": {"electron_mass_mₑ": 0.28, "electron_masses_by_direction_mₑ": {"along a": 0.13, "along b": 0.64, "along c": 0.71}, "electron_density_of_states_mass_mₑ": 0.38, "effective_density_of_conduction_states_at_300_K_per_cm3": 5.8e+18, "conduction_bottom_at": "Γ", "distance_to_the_next_conduction_band_eV": 0.68, "hole_mass_mₑ": 0.72, "hole_masses_by_direction_mₑ": {"along c": 0.3, "along a": 1.9, "along b": 3.6}, "hole_density_of_states_mass_mₑ": 1.3, "effective_density_of_valence_states_at_300_K_per_cm3": 3.9e+19, "valence_top_at": "Γ", "distance_to_the_next_valence_band_eV": 0.04}, "structure": {"cell": {"a": 4.876, "b": 9.045, "c": 7.881}, "sites": [["Sr", "2a", 0, 0.0704, 0], ["Ca", "2a", 0, 0.3294, 0.3695], ["Ca", "2b", 0.5, 0.1801, 0.6691], ["Ca", "2b", 0.5, 0.4265, 0.043], ["Si", "2a", 0, 0.357, 0.7565], ["Si", "2b", 0.5, 0.1485, 0.28]], "relaxed_in": "r²SCAN", "starting_structure": "a calculated one from the Alexandria database"}, "ground_state": {"method": "r²SCAN", "program": "dft", "energy_above_hull_meV_per_atom": 6, "magnetic_order": "none"}, "notes_on_the_results": {"notes": ["The remaining notes are on the crystal's structure and ground state.", "At its size, the gap in r²SCAN is typically 20 to 40% too narrow, by our tests, and can be under half the real one."]}, "run_times": {"this_property": ["r²SCAN single point with band energies, 2 runs (12 atoms, 72 k-points): 17 s (bands at 1 k-point) and 32 s (bands at 40 k-points) on 4 vCPUs (AMD EPYC).", "r²SCAN single point with band energies, 5 runs (12 atoms, 72 k-points): from 17 s (bands at 250 k-points) to 24 s (bands at 251 k-points) on 16 vCPUs (AMD EPYC), summing to 1.8 min.", "BoltzTraP2, band interpolation and Boltzmann transport (12 atoms, 9 bands, 700 irreducible k-points): 17 s on 4 vCPUs (AMD EPYC).", "Together these used 32 vCPU-minutes."]}}